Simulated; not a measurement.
{"formula": "Sr4OF6", "space_group": "P4_2/nmc", "property": "Seebeck coefficient against doping and temperature", "of": {"carriers": "holes"}, "method": {"name": "Boltzmann equation at a constant relaxation time, on HSE06's bands with spin–orbit coupling, as our own script fitted them to its levels and r²SCAN's", "program": "The DFT code and BoltzTraP2 26.3.1", "known_error": "In our only tests with gaps over 1 eV in r²SCAN, on three oxides and TiCoSb, whose gaps reach 2.2 eV, it fell short of all 14 measured coefficients, typically by a third. Our checks add no k-points between the lines that a note describes, so a value can occasionally be off by several times what they show, above all where many bands cross near an edge, as in a supercell."}, "notes": ["Each mass is that of one parabolic band with as many holes and the same conductivity or Seebeck coefficient.", "The values without an axis are for grains of all orientations side by side.", "While one sign of carrier conducts, the coefficient depends on how the relaxation time changes with energy, and not on its length. The second set of values has scattering in proportion to the density of states, which in doped crystals missed measurements by more, nearly always falling short, and sometimes had the wrong sign.", "Doping only moves the Fermi level in the static crystal's bands, which is crude at 10²¹ per cm³. Phonon drag and polarons are left out, and whether the crystal can be so doped or so heated isn't calculated.", "The remaining notes are on the crystal's structure and ground state.", "The gap of a halide in r²SCAN is typically 25 to 35% too narrow, by our tests."], "caution": "Some of these results are doubtful; see the notes after them.", "structure": {"origin_choice": 2, "cell": {"a": 8.14, "c": 5.828}, "sites": [["Sr", "8g", 0.25, 0.0051, 0.046], ["O", "2a", 0.75, 0.25, 0.75], ["F", "4d", 0.25, 0.25, 0.2927], ["F", "8f", 0.5306, 0.4694, 0.25]], "relaxed_in": "r²SCAN", "starting_structure": "a calculated one from the Open Quantum Materials Database"}, "values": {"net_doping_per_cm3": [1e+18, 1e+19, 1e+20, 1e+21], "seebeck_coefficient_microvolt_per_K": {"300 K": [872, 674, 476, 275], "600 K": [884, 686, 487, 286], "900 K": [887, 689, 490, 289]}, "seebeck_coefficient_with_scattering_by_density_of_states_microvolt_per_K": {"300 K": [865, 666, 468, 268], "600 K": [883, 685, 486, 286], "900 K": [887, 689, 490, 290]}, "seebeck_coefficient_by_axis_microvolt_per_K": {"a": {"300 K": [873, 675, 476, 276], "600 K": [885, 686, 488, 287], "900 K": [888, 689, 491, 290]}, "c": {"300 K": [868, 670, 471, 270], "600 K": [880, 681, 483, 282], "900 K": [884, 685, 487, 286]}}, "conductivity_over_relaxation_time_1e18_per_ohm_m_s": {"300 K": [0.0003, 0.003, 0.03, 0.29], "600 K": [0.00015, 0.0015, 0.015, 0.15], "900 K": [0.0001, 0.001, 0.01, 0.098]}, "conductivity_over_relaxation_time_by_axis_1e18_per_ohm_m_s": {"a": {"300 K": [0.00038, 0.0038, 0.038, 0.36], "600 K": [0.00019, 0.0019, 0.019, 0.18], "900 K": [0.00013, 0.0013, 0.013, 0.12]}, "c": {"300 K": [0.00015, 0.0015, 0.015, 0.15], "600 K": [7.5e-05, 0.00075, 0.0075, 0.072], "900 K": [4.9e-05, 0.00049, 0.0049, 0.047]}}, "fermi_level_below_the_valence_band_top_eV": {"300 K": [-0.23, -0.17, -0.11, -0.05], "600 K": [-0.5, -0.38, -0.26, -0.14], "900 K": [-0.76, -0.58, -0.4, -0.22]}, "conductivity_mass_in_electron_masses": {"300 K": [93, 93, 93, 97], "600 K": [180, 180, 190, 190], "900 K": [280, 280, 280, 290]}, "seebeck_mass_in_electron_masses": {"300 K": [19, 19, 19, 18], "600 K": [10, 10, 10, 9.8], "900 K": [7.0, 7.0, 7.0, 6.7]}, "highest_power_factor_over_relaxation_time_1e10_W_per_m_K2_s": {"300 K": 2.2, "600 K": 1.2, "900 K": 0.82}, "doping_at_that_power_factor_per_cm3": {"300 K": 1e+21, "600 K": 1e+21, "900 K": 1e+21}, "seebeck_coefficient_at_that_power_factor_microvolt_per_K": {"300 K": 275, "600 K": 286, "900 K": 289}, "gap_of_these_bands_eV": 5.46}, "ground_state": {"method": "r²SCAN", "program": "dft", "energy_above_hull_meV_per_atom": 36, "magnetic_order": "none"}, "notes_on_the_results": {"notes": ["The holes are so heavy that they may hop rather than move in bands, which the calculation assumes.", "The bands are r²SCAN's, corrected by a fit to HSE06's own levels at 35 k-points. Near the edges the fit misses a point that is left out of it by about 4 meV, on average.", "The bands have a gap of 5.46 eV, against a gap of 4.37 eV in r²SCAN with spin–orbit coupling.", "Within 0.3 eV of their top, the valence bands have maxima at Γ (one valley, shared by 2 bands), at Γ (one valley, shared by 3 bands, 0.02 eV lower) and at Z (one valley, 0.06 eV lower). Valleys with a barrier of under 15 meV between them count as one. Where two bands cross, the interpolation can make the crossing look like a valley.", "The sums count the calculated bands' states within 1.2 eV of the band edges, with BoltzTraP2's limit on the Fermi function's argument (fd._FD_XMAX) set to 60. For the second set, our script finds the mean squared velocity at each energy in bins of 0.005 meV, on up to eight randomly shifted k-meshes.", "BoltzTraP2 interpolated the bands from 202 k-points that symmetry leaves distinct, and misses further points near the edges by about 1 meV. The crystal's lattice planes lie up to 8.1 Å apart, so each k-point near a band edge was put on a line of 20 across the zone, at right angles to those planes. As a check, the sums were repeated with lines of half as many, with other random shifts. That changes the given tables of Seebeck coefficients and conductivities by 3% or less, with a coefficient's size taken as at least 86 μV/K and at most 500.", "The highest power factor is sought among the dopings of 10¹⁷ to 10²¹ per cm³ that give the coefficient the carriers' own sign, and leave the Fermi level within 0.5 eV of the gap. At 300, 600 and 900 K it is still rising at one of those limits."]}, "run_times": {"this_property": ["r²SCAN+SOC single point with band energies, 3 runs (22 atoms, 24 k-points): from 14 s (bands at 5 k-points) to 47 s (bands at 37 k-points) on 16 vCPUs (Intel Xeon), summing to 92 s.", "Gaussian-process model of a hybrid's correction to the bands, 3 runs: 1 s each on 4 vCPUs (AMD EPYC), summing to 3 s.", "HSE06+SOC single point with band energies, 2 runs (22 atoms, 8 k-points, light settings): 2.5 min (bands at 12 k-points) and 3.9 min (bands at 18 k-points) on 32 vCPUs (Intel Xeon).", "r²SCAN+SOC single point with band energies, 2 runs (22 atoms, 24 k-points): 1.7 min (bands at 83 k-points) and 3.7 min (bands at 84 k-points) on 16 vCPUs (Intel Xeon).", "BoltzTraP2, band interpolation and Boltzmann transport, 2 runs (22 atoms, 8 bands): 8 s (202 irreducible k-points) and 9 s (97 irreducible k-points) on 4 vCPUs (AMD EPYC).", "BoltzTraP2, band interpolation and search for valleys (22 atoms, 8 bands, 41 irreducible k-points): 2 s on 4 vCPUs (AMD EPYC).", "Together these used 5.3 vCPU-hours."]}}